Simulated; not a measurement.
{"material": "amorphous Ga₃₇In₃₂Sn₃₁ oxide", "nominal_atomic_percent": {"Ga": 13.94, "In": 12.05, "O": 62.34, "Sn": 11.68}, "how_its_cells_were_made": "The learned potential PET-MAD-S 1.6 cooled 6 melts of about 100 atoms (starting temperature 3600 to 4000 K) at 80 to 88 K/ps, with its pressure corrected to DFT's, to 45% of their starting temperature, and then to 300 K in a few ps. VASP, in r²SCAN+rVV10 without spin, then relaxed each glass's atoms and volume at 0 K. Springs kept the hot anions from pairing. So fast a quench leaves more disorder than a real glass has, and the composition may really crystallise or unmix.", "cell": "Number 1 of 6. One cell's values scatter about the glass's.", "atoms_in_the_cell": {"Ga": 14, "In": 12, "O": 63, "Sn": 12}, "structure": {"method": "A learned potential's quench, last relaxed in r²SCAN+rVV10 by our DFT code.", "cubic_cell_side_angstrom": 10.841, "positions_angstrom": {"Ga": [[8.39, 6.74, 8.29], [5.86, 9.12, 7.23], [4.46, 10.31, 1.6], [0.26, 3.88, 3.89], [6.89, 10.28, 10.11], [8.86, 3.82, 1.76], [1.62, 0.95, 0.46], [3.19, 10.46, 5.78], [4.12, 7.0, 0.88], [10.08, 10.27, 2.0], [9.71, 6.71, 3.16], [5.08, 1.74, 9.0], [1.3, 7.55, 5.24], [5.71, 0.16, 4.12]], "In": [[1.75, 8.9, 2.56], [1.42, 6.98, 8.77], [0.26, 0.64, 4.99], [8.16, 2.29, 4.49], [3.3, 2.0, 3.55], [6.99, 5.92, 5.54], [3.95, 5.04, 3.53], [3.38, 3.77, 0.6], [7.17, 8.6, 1.82], [6.27, 2.33, 1.31], [4.45, 8.17, 4.29], [8.05, 0.76, 7.26]], "O": [[1.96, 4.13, 10.03], [9.86, 4.86, 2.91], [0.69, 7.92, 6.88], [0.05, 5.43, 8.24], [0.47, 6.49, 10.66], [1.19, 1.39, 9.58], [3.44, 7.58, 10.09], [7.07, 8.04, 6.34], [5.66, 5.11, 7.14], [6.63, 6.99, 8.99], [3.22, 5.63, 1.67], [8.33, 9.26, 0.13], [8.77, 7.06, 1.62], [3.89, 3.99, 5.42], [6.9, 3.84, 5.09], [2.36, 2.11, 1.6], [5.06, 1.7, 4.93], [3.04, 10.65, 7.64], [2.89, 10.36, 0.44], [4.91, 5.29, 10.17], [6.45, 2.1, 7.75], [1.34, 9.08, 9.14], [4.64, 3.35, 2.44], [8.48, 7.13, 4.43], [7.3, 4.2, 0.86], [2.34, 1.17, 5.32], [3.79, 10.71, 3.33], [7.6, 1.2, 10.49], [5.7, 9.43, 0.51], [2.04, 3.8, 3.86], [9.56, 9.89, 6.0], [0.14, 4.93, 5.47], [10.29, 2.25, 4.01], [8.75, 5.96, 10.03], [9.59, 8.1, 8.75], [8.05, 2.36, 2.47], [0.59, 0.4, 7.0], [4.39, 8.25, 7.86], [3.85, 2.51, 7.81], [0.65, 10.55, 3.19], [0.44, 7.52, 3.61], [7.42, 0.32, 5.14], [5.96, 6.88, 1.28], [9.48, 0.15, 8.72], [9.73, 3.21, 8.93], [7.09, 10.0, 8.23], [10.58, 0.67, 0.76], [2.83, 5.82, 7.74], [9.1, 2.37, 6.38], [6.3, 9.09, 3.71], [2.63, 6.32, 4.98], [0.15, 8.87, 1.15], [4.95, 9.85, 5.71], [5.38, 6.38, 4.25], [8.7, 9.68, 2.99], [5.94, 0.53, 2.25], [8.51, 5.49, 6.98], [10.12, 3.27, 0.56], [4.87, 2.48, 10.63], [2.5, 8.96, 4.84], [1.16, 3.22, 7.01], [3.71, 8.34, 2.21], [4.98, 10.79, 9.38]], "Sn": [[0.07, 4.57, 10.07], [9.75, 7.78, 10.82], [4.68, 6.29, 8.44], [3.37, 9.53, 9.36], [10.67, 9.57, 7.78], [6.82, 5.8, 10.7], [2.19, 4.7, 6.12], [9.98, 4.05, 7.07], [5.42, 3.16, 6.34], [2.03, 1.6, 7.78], [9.59, 1.58, 10.12], [8.09, 9.09, 4.86]]}}, "density": {"method": "The volume that VASP's r²SCAN+rVV10 gave after the learned potential's quench.", "known_error": "It was 4% from the measured density (root mean square) in 45 oxide glasses and dense films.", "g_per_cm3": 6.24}, "thermal_conductivity": {"method": "Calculated by the harmonic theory of Allen and Feldman, in r²SCAN+rVV10 without spin, by our plane-wave PAW DFT code. That relaxed the cell's atoms again at its volume, to 0.003 eV/Å, and found its force constants by perturbation theory, at 500 eV and Γ. They were interpolated to 4×4×4 wavevectors, with the long-ranged forces of the Born charges. A mode's diffusivity sums its couplings to the others by the heat flux, and we gave that sum's delta function a Gaussian's standard deviation of 1 meV, which is four spacings of the lower half of the modes. The modes have Bose–Einstein statistics, and the structure is frozen at every temperature. Anharmonicity, the long free paths of sound waves, any electrons' heat and a film's interfaces are left out.", "known_error": "It usually reads low, and it failed its check on films. For about 55 bulk oxide glasses at room temperature, it gave a median 0.8 of the measured value, and 0.65 to 1.1 for eight in ten. About a quarter of those were measured as diffusivities, which we multiplied by our own heat capacities. For 19 oxide and nitride films the median was 0.8 too, but that range was 0.5 to 1.6, and it predicted the changes between one laboratory's films no better than assuming none. In–Zn and In–Ga–Zn oxides read 0.45 to 0.75, and no oxide of Hf or Zr could be checked. Other temperatures are nearly unchecked, and the cold values can be much lower still, as Si₃N₄'s was at 100 K.", "at_300_k_w_per_m_k": 0.821, "along_x_y_and_z_at_300_k_w_per_m_k": [0.833, 0.825, 0.806], "by_temperature_w_per_m_k": {"100 K": 0.461, "150 K": 0.607, "200 K": 0.705, "250 K": 0.774, "300 K": 0.821, "400 K": 0.88, "500 K": 0.913, "600 K": 0.932}}, "dielectric_response": {"method": "Perturbation theory in r²SCAN+rVV10 by our DFT code, on a shifted 2×2×2 mesh, with the ions' part from the harmonic modes at Γ. One soft mode can dominate that part in a cell.", "known_error": "These weren't themselves checked against measurements. In 356 oxide cells both constants were a median 2% above those of a method in VASP, whose static constant erred by about 25% against measured oxides. That one was 1.6 to 1.8 times too high for five of nine films with much La or Zr, and only 0.4 to 0.6 of the four highest measured constants, those of Nb₂O₅, SrTa₂O₆, LaLuO₃ and a bismuth borate.", "electronic_dielectric_constant": 4.11, "static_dielectric_constant": 15.3, "mean_born_charges_e": {"Ga": 2.97, "In": 3.33, "O": -2.07, "Sn": 4.07}}, "run_times": ["r²SCAN+rVV10 relaxation, perturbation theory with a field and Allen–Feldman sums in our DFT code (101 atoms): 665 s on 16 vCPUs (AMD EPYC)."]}